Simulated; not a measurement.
{"formula": "LiOH", "space_group": "P4/nmm", "property": "relaxed structure and ground state", "method": {"name": "r²SCAN+D3", "program": "dft", "in_general": "The crystal is relaxed with density functional theory in a plane-wave PAW code, using r²SCAN+D3, with spin. That is r²SCAN, a meta-GGA functional, with the D3(BJ) correction for dispersion forces. DFT starts from a learned potential's guess (PET-MAD or PET-OMat) where that lies near the starting structure, and from the starting structure too where the guess goes far. A few collinear magnetic orders are tried wherever a moment survives, and the relaxation keeps the starting symmetry unless such an order lowers it. All this is at 0 K, for perfectly ordered crystals, without zero-point energy, spin–orbit coupling or a Hubbard U. D3 adds an attraction between pairs of atoms, whose strength goes by their elements and their numbers of neighbours. It is used with Becke–Johnson damping and without its three-body term. D4 has one, but its pair terms differ too, since they depend on charges and have other fitted numbers. In the binding between layers, chains or molecules, that difference outweighed the triples in about half of 38 crystals that we compared. For some elements the pairs' strength can change abruptly with the number of neighbours, which put steps of up to 75 meV per atom in the energies of their measured crystals as we scaled the cells. Such steps turned up with Cr, Mn, Fe, Co, Ni, Ge, Mo, Tc, Ru, Pd, In, Sn, W, Re, Tl and Pb, though seldom with some of them."}, "structure": {"origin_choice": 2, "cell": {"a": 3.486, "c": 4.116}, "sites": [["Li", "2a", 0.75, 0.25, 0], ["O", "2c", 0.25, 0.25, 0.205], ["H", "2c", 0.25, 0.25, 0.4381]], "relaxed_in": "r²SCAN+D3", "starting_structure": "a measured one from the Crystallography Open Database", "before_relaxation": {"space_group": "P4/nmm", "origin_choice": 2, "cell": {"a": 3.546, "c": 4.334}, "sites": [["Li", "2a", 0.75, 0.25, 0], ["O", "2c", 0.25, 0.25, 0.1941], ["H", "2c", 0.25, 0.25, 0.4072]]}}, "values": {"volume_Å3_per_atom": 8.34, "density_g_per_cm3": 1.59, "formation_energy_eV_per_atom": -1.672, "band_gap_eV": 5.04, "least_direct_gap_eV": 5.04, "magnetic_order": "none"}, "measured": ["Measured at an unlisted temperature: a = 3.546 Å and c = 4.334 Å (Wyckoff, Crystal Structures, volume 1, 1963; COD 9008958). The relaxed volume is 8.2% smaller. In the measured cell, the relaxed fractional coordinates put every atom but H within 0.05 Å of its measured place, and every H within 0.14 Å. A measured place of H is often rough, above all where it was found with X-rays, which hardly see H and put it too near the atom that it is bonded to."], "notes_on_the_results": {"notes": ["Relaxed LiOH: space group P4/nmm, 6 atoms in the primitive cell, 8.34 Å³ per atom, 1.59 g/cm³", "Neighbours: Li has 4 O at 1.94 Å [LiO₄, with angles of 101 and 128°]. O has 1 H at 0.96 Å and 4 Li at 1.94 Å. H has 1 O at 0.96 Å, and faces 4 O at 2.87 Å (O–H···O 121°, beyond van der Waals contact). The shortest Li–Li distance is 2.46 Å.", "The strongest bonds, judged by their lengths, form layers, and the shortest contact between those is H–H at 2.52 Å. Between atoms other than H it is O–O at 3.46 Å.", "Formation energy: −1.672 eV per atom, from bcc Li (space group Im-3m), O₂ molecules and H₂ molecules.", "Magnetism: no moments survive from a start with parallel spins.", "Band gap (r²SCAN+D3): 5.04 eV, direct, at Γ."]}, "run_times": {"this_calculation": ["r²SCAN+D3 single point (6 atoms, 192 k-points, spin-polarised): 3 s on 4 vCPUs (AMD EPYC).", "r²SCAN+D3 relaxation, 2 runs (6 atoms): 3 s (720 k-points, 2 steps) and 4 s (192 k-points, 9 steps) on 4 vCPUs (AMD EPYC).", "r²SCAN+D3 single point with band energies, 2 runs (6 atoms, 192 k-points): 2 s (bands at 3 k-points) and 3 s (bands at 122 k-points) on 4 vCPUs (AMD EPYC).", "s-dftd3, D3 dispersion energies at several volumes (6 atoms): 1 s on 4 vCPUs (AMD EPYC).", "Together these used 64 vCPU-seconds."]}}